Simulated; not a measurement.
{"formula": "Na3SnSi3O9F", "space_group": "C2/m", "property": "Bader charges", "method": {"name": "r²SCAN, with Bader's analysis of the density", "program": "our DFT code", "known_error": "In our tests on over 100 crystals, our DFT code's and VASP's mean charges of an element differed by 0.01 e in the median, and by about 0.3 e at most, in perchlorates, where our DFT code's match a calculation with all the electrons."}, "notes": ["Sites are numbered by element in the order of the structure's list, and are given only where an element's atoms differ by 0.05 e or more.", "A Bader charge is not an oxidation state: in a salt it's usually smaller, and in an alloy it also counts how the atoms share the space.", "Our own script averages the atoms' charges, and gives any maximum of the density on a bond between two like atoms of a non-metal or metalloid to those atoms.", "The values leave out spin–orbit coupling.", "The remaining notes are on the crystal's structure and ground state.", "The gap in r²SCAN is typically 20 to 30% too narrow, by our tests."], "values": {"mean_charges_e": {"Na": 0.89, "Sn": 2.69, "Si": 3.33, "O": -1.61, "F": -0.89}, "charges_of_unlike_sites_e": {"O1": -1.69, "O2": -1.57, "O3": -1.7, "O4": -1.56, "O5": -1.56}, "mean_basin_volumes_Å3": {"Na": 8.8, "Sn": 9.6, "Si": 2.8, "O": 17.1, "F": 19.2}}, "structure": {"cell": {"a": 10.561, "b": 13.98, "c": 6.527, "beta": 111.78}, "sites": [["Na", "4i", 0.0112, 0, 0.7626], ["Na", "8j", 0.2423, 0.1356, 0.5796], ["Sn", "4g", 0, 0.2238, 0], ["Si", "4h", 0, 0.2856, 0.5], ["Si", "8j", 0.2023, 0.3895, 0.8986], ["O", "4i", 0.3421, 0, 0.0915], ["O", "8j", 0.051, 0.2227, 0.3387], ["O", "8j", 0.1287, 0.3539, 0.6405], ["O", "8j", 0.1347, 0.114, 0.0364], ["O", "8j", 0.1496, 0.3245, 0.0549], ["F", "4i", 0.1491, 0, 0.5693]], "relaxed_in": "r²SCAN", "starting_structure": "a measured one from the Crystallography Open Database"}, "ground_state": {"method": "r²SCAN", "program": "our DFT code", "energy_above_hull_meV_per_atom": 0, "magnetic_order": "none"}, "notes_on_the_results": {"notes": ["The basins leave out 3% of the cell, where the density is under 0.001 electrons per bohr³."]}, "run_times": {"this_property": ["Our DFT code, r²SCAN single point with Bader charges (34 atoms, 90 k-points): 21 s on 16 vCPUs (AMD EPYC)."]}}